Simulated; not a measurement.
{"property": "formation energy and charge levels of a defect in a 2D semiconductor or insulator", "host": "monolayer MoS₂ (2H)", "formula": "MoS2", "defect": "an interstitial of S inside the layer", "symbol": "S_i", "series": ["Interstitials in monolayer MoS₂, with what is put in changing", "Monolayers with S as an interstitial, with the host changing", "S_i in monolayer MoS₂, with the biaxial strain changing"], "method": "Plane-wave PAW DFT in our DFT code, on a free-standing monolayer that repeats only in its plane, with no symmetry and no vibrations. r²SCAN+rVV10 made 99 rough relaxations in a cell of 48 sites at one k-point, from different sites, remade bonds, random moves and net spins, and from the lowest neutral shapes among 120 relaxations in the learned potential PET-MAD and in another. r²SCAN+rVV10 relaxed the lowest few at each charge in the main cell of 108 sites at Γ, and HSE06, which has no dispersion here, relaxed the lowest few of those, and each charge's shape at the next. r²SCAN+rVV10 also tried HSE06's lowest. rev-vdW-DF2 relaxed only r²SCAN+rVV10's lowest, or failing that HSE06's. Each of these three functionals has its own lattice, which is held. Forces were brought under 0.025 eV/Å. The charges from −2 to +2 were tried. The screened hybrid is a single point on HSE06's structure. It is r²SCAN with a share of exact exchange that follows the sheet's calculated screening, from 6% at short range to 100% at long range. Spin–orbit coupling is only in the values that name it, which are single points with any moment along the normal. Each listed charge's lowest state in the main cell was tested by our DFT code's search for lower electronic states. A charged cell is corrected to a lone defect by our own form of the dielectric-slab correction (after Komsa and others, Phys. Rev. X 4, 031044), with r²SCAN+rVV10's static polarisabilities and the far atoms' potentials. The large cell has 243 sites.", "lab_check_and_known_error": "This kind missed its lab check for levels, sites and ionisation energies, and passed it for the type of doping. The levels were measured by tunnelling in Mo and W dichalcogenides on substrates, while these sheets are free, and are themselves uncertain by 0.1 to 0.35 eV. With spin–orbit shifts added, HSE06's one-electron levels missed 21 measured depths by 0.30 eV on average (14% of the gap, against a mark of 10%), mostly by being shallower, and ordered 87% of clearly different pairs rightly. Its charge transition levels missed 12 by 0.29 eV (15%), the screened hybrid's by 0.27 (14%), and both ordered only 55% rightly. HSE06 had the measured type of doping in 24 of 26 cases, and the site, shape or spin in 10 of 14, some of them measured on thicker crystals, and two hosts' ionisation energies missed by 3% on average. Before doubtful measurements were set aside those were 25 of 29, 10 of 15 and, for three hosts, 6%. No formation energy was checked against a measurement. In r²SCAN+rVV10, and mostly in Mo and W dichalcogenides, a cell about twice as large moved formation energies and levels by 0.02 eV on average (under 1% of the mean energy or gap), though a shallow carrier's can move by 0.2. In that functional VASP repeated 49 formation energies to 0.02 eV on average (0.7% of their mean size), and 99 levels to under 0.01 eV (0.3% of the gap). In 59 cases from across this kind, a search with three times the starts found an HSE06 state that was over 0.1 eV lower (4% of a typical gap) at 10 of 195 charges, by up to 0.85 eV, though at none in a Mo or W dichalcogenide.", "definitions": "A defect counts as named while its guests stay near their sites and no other atom leaves its own by most of a bond. Other defects of the same atoms, such as swaps, weren't searched in full. Charge transition levels are thermodynamic, between the lowest shapes and spins found at each charge, and include the weakly screened energy of charging a sheet in vacuum. Of the band gaps, only the screened hybrid's and G₀W₀'s have that energy too, so a level just beyond another method's edge (a negative depth) can be inside a free sheet's gap. The screened hybrid's depths can be a few tenths of an eV too large, as its gap is mostly wider than G₀W₀'s and lacks spin–orbit coupling. A substrate or a dielectric would narrow the gap, and make donors and acceptors shallower. A carrier spreads over the cell if its mean weight on the outer half of the atoms is over 60% of that on all. A charge that is only such a carrier isn't counted, and a method that doesn't hold a charge has no value for its levels. A defect that is positive at mid-gap acts as a donor, and one that is negative as an acceptor, while a neutral one may still be a deep trap. There two charges are given where a level lies within 0.1 eV, and a neutral defect's spread carrier counts as given up. The screening length is 2π times the in-plane polarisability. One-electron levels are Kohn–Sham eigenvalues above that method's valence band, aligned by the far atoms with no charge correction. They're among the ten bands on either side of the last filled one, less those that spread over the cell. Without spin or spin–orbit coupling each holds two electrons. HSE06's solid reservoirs have r²SCAN+rVV10's cells, which are scaled to its own minimum unless they hold layers, chains or molecules. In a limit that is rich in one of the host's elements, the monolayer sets the other's, and no further compound is considered. A method in which the monolayer is unstable against its elements has no such limits. Heights count from the bent sheet, and nearest atoms are in Å from the defect's middle, with z along the normal. Moments are Hirshfeld's. A small v is a vacancy.", "notes": ["In HSE06 and r²SCAN+rVV10 neutral S_i is metastable, since the same atoms are lower as another defect, which is described at the end. No barrier between them was calculated, and no other neutral value is of that form.", "S_i(-1) has another spin within 0.05 eV in HSE06, so its spin is undecided.", "At the charge -2 the atoms ended as another defect than HSE06's, or didn't settle, in r²SCAN+rVV10, rev-vdW-DF2, r²SCAN+rVV10 with spin–orbit coupling and r²SCAN+rVV10 in the large cell, so those values are left out.", "In HSE06 the charge +2 is stable over less than 0.15 eV, which is within the method's error.", "In HSE06 the charge -1 is stable over less than 0.15 eV, which is within the method's error."], "host_values": {"lattice_constants_Å": {"HSE06": [3.15], "r²SCAN+rVV10": [3.172], "rev-vdW-DF2": [3.17]}, "bonds_in_HSE06_Å": {"Mo–S": [2.39]}, "band_gap_eV": {"HSE06": 2.22, "screened hybrid": 2.75, "r²SCAN+rVV10": 1.77, "rev-vdW-DF2": 1.73, "r²SCAN+rVV10 with spin–orbit coupling": 1.73, "G₀W₀ from r²SCAN, on HSE06's structure": 2.49}, "valence_band_from_the_vacuum_eV": {"HSE06": -6.38, "screened hybrid": -6.66, "r²SCAN+rVV10": -6.16, "rev-vdW-DF2": -6.16, "r²SCAN+rVV10 with spin–orbit coupling": -6.12}, "static_screening_length_in_r²SCAN+rVV10_Å": 42.2, "formation_energy_eV_per_formula_unit": {"HSE06": -2.92, "r²SCAN+rVV10": -2.78, "rev-vdW-DF2": -2.68}}, "formation_energy_when_neutral_eV": {"caution": "Some of these results are doubtful; see the notes after them.", "from α-S": {"HSE06": 6.61, "r²SCAN+rVV10": 6.34, "rev-vdW-DF2": 6.03, "r²SCAN+rVV10 in the large cell": 6.22}, "Mo-rich": {"HSE06": 8.07, "r²SCAN+rVV10": 7.72, "rev-vdW-DF2": 7.37}, "S-rich": {"HSE06": 6.61, "r²SCAN+rVV10": 6.34, "rev-vdW-DF2": 6.03}, "notes_on_the_results": {"caution": ["At the charge 0 the same atoms were 5.5 eV lower as another defect, in HSE06, which isn't counted."]}}, "energy_released_as_the_free_neutral_atom_joins_the_sheet_eV": {"HSE06": -3.78, "r²SCAN+rVV10": -3.27, "rev-vdW-DF2": -2.88, "r²SCAN+rVV10 in the large cell": -3.15}, "charge_with_the_Fermi_level_at_mid_gap": {"HSE06": "0", "screened hybrid": "0", "r²SCAN+rVV10": "0", "rev-vdW-DF2": "0"}, "charges_stable_within_the_gap": {"HSE06": [2, 1, 0, -1], "screened hybrid": [2, 1, 0, -1]}, "charge_transition_levels": [{"transition": "(+2/+1)", "caution": "Some of these results are doubtful; see the notes after them.", "from_the_vacuum_eV": {"HSE06": -6.28, "screened hybrid": -6.34, "r²SCAN+rVV10": -6.38, "rev-vdW-DF2": -6.39, "r²SCAN+rVV10 with spin–orbit coupling": -6.38, "r²SCAN+rVV10 in the large cell": -6.42}, "above_the_valence_band_eV": {"HSE06": 0.09, "screened hybrid": 0.32, "r²SCAN+rVV10": -0.22, "rev-vdW-DF2": -0.23, "r²SCAN+rVV10 with spin–orbit coupling": -0.26, "r²SCAN+rVV10 in the large cell": -0.26}, "below_the_conduction_band_eV": {"HSE06": 2.13, "screened hybrid": 2.43, "r²SCAN+rVV10": 1.99, "rev-vdW-DF2": 1.96, "r²SCAN+rVV10 with spin–orbit coupling": 1.99, "r²SCAN+rVV10 in the large cell": 2.03}, "notes_on_the_results": {"caution": ["At the charge +2 the same atoms were 2.5 eV lower as another defect, in r²SCAN+rVV10's rough search, which isn't counted. At the charge +1 the same atoms were 3.1 eV lower as another defect, in r²SCAN+rVV10's rough search, which isn't counted."]}}, {"transition": "(+1/0)", "caution": "Some of these results are doubtful; see the notes after them.", "from_the_vacuum_eV": {"HSE06": -5.71, "screened hybrid": -5.7, "r²SCAN+rVV10": -5.74, "rev-vdW-DF2": -5.86, "r²SCAN+rVV10 with spin–orbit coupling": -5.73, "r²SCAN+rVV10 in the large cell": -5.79}, "above_the_valence_band_eV": {"HSE06": 0.67, "screened hybrid": 0.96, "r²SCAN+rVV10": 0.42, "rev-vdW-DF2": 0.3, "r²SCAN+rVV10 with spin–orbit coupling": 0.39, "r²SCAN+rVV10 in the large cell": 0.37}, "below_the_conduction_band_eV": {"HSE06": 1.56, "screened hybrid": 1.8, "r²SCAN+rVV10": 1.34, "rev-vdW-DF2": 1.43, "r²SCAN+rVV10 with spin–orbit coupling": 1.34, "r²SCAN+rVV10 in the large cell": 1.4}, "notes_on_the_results": {"caution": ["At the charge +1 the same atoms were 3.1 eV lower as another defect, in r²SCAN+rVV10's rough search, which isn't counted. At the charge 0 the same atoms were 5.5 eV lower as another defect, in HSE06, which isn't counted."]}}, {"transition": "(0/-1)", "caution": "Some of these results are doubtful; see the notes after them.", "from_the_vacuum_eV": {"HSE06": -4.26, "screened hybrid": -4.35, "r²SCAN+rVV10": -4.31, "rev-vdW-DF2": -4.12, "r²SCAN+rVV10 with spin–orbit coupling": -4.31, "r²SCAN+rVV10 in the large cell": -4.23}, "above_the_valence_band_eV": {"HSE06": 2.12, "screened hybrid": 2.31, "r²SCAN+rVV10": 1.85, "rev-vdW-DF2": 2.04, "r²SCAN+rVV10 with spin–orbit coupling": 1.81, "r²SCAN+rVV10 in the large cell": 1.93}, "below_the_conduction_band_eV": {"HSE06": 0.1, "screened hybrid": 0.44, "r²SCAN+rVV10": -0.08, "rev-vdW-DF2": -0.31, "r²SCAN+rVV10 with spin–orbit coupling": -0.09, "r²SCAN+rVV10 in the large cell": -0.16}, "notes_on_the_results": {"caution": ["At the charge 0 the same atoms were 5.5 eV lower as another defect, in HSE06, which isn't counted. At the charge -1 the same atoms were 3.3 eV lower as another defect, in HSE06, which isn't counted."]}}, {"transition": "(-1/-2)", "caution": "Some of these results are doubtful; see the notes after them.", "from_the_vacuum_eV": {"HSE06": -3.83, "screened hybrid": -3.84}, "above_the_valence_band_eV": {"HSE06": 2.54, "screened hybrid": 2.82}, "below_the_conduction_band_eV": {"HSE06": -0.32, "screened hybrid": -0.06}, "notes_on_the_results": {"caution": ["At the charge -1 the same atoms were 3.3 eV lower as another defect, in HSE06, which isn't counted. At the charge -2 the same atoms were 4.0 eV lower as another defect, in HSE06, which isn't counted."]}}], "agreement_of_the_methods": "HSE06, r²SCAN+rVV10 and rev-vdW-DF2 agree on the sign of the formation energy from the elements, and span 0.58 eV, or 9% of the largest. HSE06, screened hybrid, r²SCAN+rVV10 and rev-vdW-DF2 agree on its charge at mid-gap. From the vacuum, the 4 functionals' (+2/+1) levels span 0.11 eV, or 5% of HSE06's gap. From the vacuum, the 4 functionals' (+1/0) levels span 0.16 eV, or 7% of HSE06's gap. From the vacuum, the 4 functionals' (0/-1) levels span 0.23 eV, or 10% of HSE06's gap. From the vacuum, the 2 functionals' (-1/-2) levels span 0.01 eV, or 0% of HSE06's gap.", "states": [{"charge": 2, "method": "HSE06", "net_spin_μB": 0, "structure": "One S lies in the sheet's middle plane, in a hollow, with 3 Mo at 2.16 Å and 6 S at 2.46 Å.", "Bader_charges_e": ["S -0.26"], "one_electron_levels_in_the_gap_eV": {"HSE06": ["1.68: empty, 85% on S, 15% on Mo", "2.04: empty, 59% on Mo, 41% on S", "2.09 (×2): empty, 71% on Mo, 29% on S"], "r²SCAN+rVV10 with spin–orbit coupling": ["1.09 (×2): empty", "1.50 (×2): empty", "1.56 (×4): empty", "1.64 (×4): empty"]}, "charge_correction_eV": 3.08, "nearest_atoms": ["S 0.00 0.00 0.00", "Mo 1.87 -1.08 0.00", "Mo 0.00 2.16 0.00", "Mo -1.87 -1.08 0.00", "S 1.66 0.96 1.55", "S 0.00 -1.92 1.55", "S -1.66 0.96 1.55", "S 0.00 -1.91 -1.55", "S 1.66 0.96 -1.55", "S -1.66 0.96 -1.55"]}, {"charge": 1, "method": "HSE06", "net_spin_μB": 1, "structure": "One S lies 0.62 Å from the sheet's middle plane, in a hollow, with 3 Mo at 2.20 Å and 3 S at 2.36 Å. The sheet bends by 0.2 Å across the cell.", "largest_moments_μB": ["S 0.32", "S 0.15", "S 0.15", "S 0.15"], "Bader_charges_e": ["S -0.38"], "one_electron_levels_in_the_gap_eV": {"HSE06": ["0.49: up, filled, 76% on S, 24% on Mo", "2.16 (×2): up, empty, 72% on Mo, 28% on S", "1.80: down, empty, 75% on S, 25% on Mo"], "r²SCAN+rVV10 with spin–orbit coupling": ["0.45: filled", "1.26: empty", "1.62 (×3): empty", "1.65: empty", "1.70 (×2): empty"]}, "charge_correction_eV": 0.78, "nearest_atoms": ["S 0.00 0.00 -0.79", "Mo 1.85 -1.07 -0.25", "Mo 0.00 2.13 -0.25", "Mo -1.85 -1.07 -0.25", "S 1.84 1.06 -1.81", "S -1.84 1.06 -1.81", "S 0.00 -2.13 -1.81", "S 1.58 0.91 1.27", "S -1.58 0.91 1.27", "S 0.00 -1.83 1.27"]}, {"charge": 0, "method": "HSE06", "net_spin_μB": 0, "structure": "One S lies 1.10 Å from the sheet's middle plane, in a hollow, with 3 Mo at 2.28 Å and 3 S at 2.33 Å. The sheet bends by 0.3 Å across the cell.", "Bader_charges_e": ["S -0.44"], "one_electron_levels_in_the_gap_eV": {"HSE06": ["0.09 (×2): filled, 52% on S, 48% on Mo", "0.37: filled, 64% on S, 36% on Mo"], "r²SCAN+rVV10 with spin–orbit coupling": ["0.11 (×2): filled", "0.17 (×2): filled", "0.35 (×2): filled"]}, "nearest_atoms": ["S 0.00 0.00 -1.39", "Mo 1.81 -1.04 -0.46", "Mo 0.00 2.09 -0.46", "Mo -1.81 -1.04 -0.46", "S 1.96 1.14 -1.90", "S -1.97 1.13 -1.90", "S 0.00 -2.27 -1.90", "S 1.54 0.89 1.09", "S -1.54 0.89 1.09", "S 0.00 -1.77 1.09"], "next_states_found": [{"higher_by_eV": {"HSE06": 0.17}, "net_spin_μB": 4, "structure": "One S lies 1.32 Å from the sheet's middle plane, in a hollow, with 2 S at 2.19 Å and 3 Mo at 2.34 and 2.61 (×2) Å. Of the host's atoms, these have drawn apart: Mo–S from 2.39 to 3.40 Å (×2). The sheet bends by 0.2 Å across the cell."}]}, {"charge": -1, "method": "HSE06", "net_spin_μB": 3, "structure": "One S lies 0.91 Å from the sheet's middle plane, in a hollow, with 3 Mo at 2.30 and 2.37 (×2) Å and 2 S at 2.33 Å. Of the host's atoms, these have drawn apart: Mo–S from 2.39 to 3.47 Å (×2). The sheet bends by 0.2 Å across the cell.", "largest_moments_μB": ["Mo 1.51", "S 0.27", "S 0.25", "S 0.24", "S 0.07", "S 0.05"], "Bader_charges_e": ["S -0.40"], "one_electron_levels_in_the_gap_eV": {"HSE06": ["0.08: up, filled, 52% on S, 48% on Mo", "0.18: up, filled, 64% on Mo, 36% on S", "0.45: up, filled, 61% on Mo, 39% on S", "0.70: up, filled, 52% on S, 48% on Mo", "0.86: up, filled, 69% on S, 31% on Mo", "0.28: down, filled, 51% on Mo, 49% on S", "0.99: down, filled, 55% on S, 45% on Mo", "1.94: down, empty, 65% on S, 35% on Mo"], "r²SCAN+rVV10 with spin–orbit coupling": ["0.10: filled", "0.27: filled", "0.32: filled", "0.54: filled", "0.73: filled", "0.79: filled", "0.91: filled", "1.38: empty", "1.68: empty"]}, "charge_correction_eV": 0.75, "nearest_atoms": ["S 0.00 0.00 -1.03", "Mo -1.54 -0.88 0.43", "S 0.69 -2.00 -1.97", "S -1.40 1.60 -1.98", "Mo 2.11 -0.83 -0.33", "Mo 0.33 2.25 -0.34", "S 2.11 1.22 -1.85", "S 0.51 -1.64 1.40", "S -1.17 1.27 1.39", "S 1.88 1.09 1.19", "S -2.83 -1.63 -1.35", "Mo 0.39 -3.49 -0.08", "Mo -2.83 2.09 -0.09"], "next_states_found": [{"higher_by_eV": {"HSE06": 0.05}, "net_spin_μB": 1, "structure": "One S lies 0.93 Å from the sheet's middle plane, in a hollow, with 3 Mo at 2.30 and 2.38 (×2) Å and 2 S at 2.32 and 2.34 Å. Of the host's atoms, these have drawn apart: Mo–S from 2.39 to 3.49 Å (×2). The sheet bends by 0.2 Å across the cell."}]}, {"charge": -2, "method": "HSE06", "net_spin_μB": 2, "structure": "One S lies 1.27 Å from the sheet's middle plane, in a hollow, with 2 S at 2.35 Å and 3 Mo at 2.35 and 2.49 (×2) Å. Of the host's atoms, these have drawn apart: Mo–S from 2.39 to 3.45 Å (×2). The sheet bends by 0.2 Å across the cell.", "largest_moments_μB": ["Mo 1.46", "S 0.06", "Mo 0.06", "Mo 0.06", "Mo 0.05"], "Bader_charges_e": ["S -0.40"], "one_electron_levels_in_the_gap_eV": {"HSE06": ["0.05: up, filled, 50% on Mo, 50% on S", "0.22: up, filled, 57% on S, 43% on Mo", "0.47: up, filled, 62% on Mo, 38% on S", "0.77: up, filled, 64% on Mo, 36% on S", "0.96: up, filled, 70% on S, 30% on Mo", "1.38: up, filled, 51% on Mo, 49% on S", "0.14: down, filled, 52% on S, 48% on Mo", "0.34: down, filled, 56% on S, 44% on Mo", "1.03: down, filled, 69% on S, 31% on Mo", "1.42: down, filled, 51% on S, 49% on Mo"]}, "charge_correction_eV": 3.06, "nearest_atoms": ["S 0.00 0.00 -1.44", "Mo -1.46 -0.84 0.20", "S 0.81 -2.12 -2.06", "S -1.43 1.77 -2.06", "Mo 2.13 -0.82 -0.46", "Mo 0.35 2.26 -0.46", "S 2.17 1.26 -1.92", "S 0.53 -1.60 1.24", "S -1.13 1.26 1.24", "S -2.83 -1.63 -1.50", "S 1.88 1.09 1.07"]}], "lowest_neutral_shapes_of_the_search": [{"method": "r²SCAN+rVV10, roughly, in the small cell", "above_the_lowest_eV": 0.0, "net_spin_μB": 0, "structure": "One S lies 1.10 Å from the sheet's middle plane, in a hollow, with 3 Mo at 2.30 Å and 3 S at 2.31 Å. The sheet bends by 0.2 Å across the cell."}, {"method": "r²SCAN+rVV10, roughly, in the small cell", "above_the_lowest_eV": 0.17, "net_spin_μB": 0, "structure": "One Mo lies 1.28 Å along the normal from a site of Mo, with 4 S at 2.09 and 2.25 (×3) Å and 6 Mo at 3.48 Å. From it, that site's other neighbours are 3 S at 3.57 Å. One S lies 0.81 Å along the normal from a site of Mo, with 1 Mo at 2.09 Å and 3 S at 2.18 Å."}, {"method": "r²SCAN+rVV10, roughly, in the small cell", "above_the_lowest_eV": 0.58, "net_spin_μB": 0, "structure": "One Mo lies 1.34 Å sideways from a site of Mo, with 7 S at 2.38, 2.40 (×4) and 2.60 (×2) Å and 4 Mo at 2.47 (×2), 3.53 and 3.55 Å. From it, that site's other neighbours are 2 S at 3.98 and 4.00 Å. One S lies 1.04 Å sideways from a site of Mo, with 2 S at 2.20 and 2.22 Å and 3 Mo at 2.33, 2.35 and 2.38 Å."}], "the_same_neutral_atoms_as_another_defect": {"lower_by_eV": {"HSE06": 5.45, "r²SCAN+rVV10": 5.29}, "method": "HSE06", "net_spin_μB": 0, "structure": "One S lies 1.88 Å beyond the sheet's outer plane of atoms, in line with a site of S along the normal, with 1 S at 1.93 Å."}, "run_times": ["r²SCAN+rVV10 single point in our DFT code (48 atoms): 16 s on 4 vCPUs (AMD EPYC).", "r²SCAN+rVV10 rough relaxations of the search, up to eight in turn, in our DFT code, 20 runs (49 atoms): 62 to 1,821 s each on 4 vCPUs (AMD EPYC, Intel Xeon).", "relaxations with a learned potential, and not DFT (49 atoms): 11 s on one shared H100.", "relaxations with the learned potential PET-MAD, and not DFT (49 atoms): 178 s on 16 vCPUs (AMD EPYC).", "r²SCAN+rVV10 single point in our DFT code, 7 runs (108 to 109 atoms): 23 to 61 s each on 16 vCPUs (AMD EPYC).", "r²SCAN+rVV10 relaxation in our DFT code, 14 runs (109 atoms): 29 to 538 s each on 16 vCPUs (AMD EPYC, Intel Xeon).", "HSE06 single point in our DFT code (108 atoms): 13 s on one H200.", "HSE06 relaxation in our DFT code, 15 runs (109 atoms): 72 to 1,101 s each on 16 vCPUs (AMD EPYC, Intel Xeon).", "r²SCAN+rVV10 search for a lower electronic state in our DFT code, 6 runs (109 atoms): 99 to 248 s each on 16 vCPUs (AMD EPYC, Intel Xeon).", "HSE06 search for a lower electronic state in our DFT code, 5 runs (109 atoms): 578 to 1,020 s each on 16 vCPUs (AMD EPYC).", "screened hybrid single point in our DFT code (108 atoms): 22 s on one H200.", "screened hybrid single point with a search for a lower electronic state in our DFT code, 4 runs (109 atoms): 830 to 2,089 s each on 16 vCPUs (AMD EPYC).", "rev-vdW-DF2 single point in our DFT code (108 atoms): 21 s on 16 vCPUs (AMD EPYC).", "rev-vdW-DF2 relaxation with a search for a lower electronic state in our DFT code, 5 runs (109 atoms): 37 to 130 s each on 16 vCPUs (AMD EPYC).", "r²SCAN+rVV10 spin–orbit single point in our DFT code (108 atoms): 10 s on one H200.", "r²SCAN+rVV10 spin–orbit single point with a search for a lower electronic state in our DFT code, 4 runs (109 atoms): 113 to 364 s each on 32 vCPUs (AMD EPYC).", "r²SCAN+rVV10 single point in our DFT code (243 atoms): 14 s on one H200.", "r²SCAN+rVV10 relaxation in our DFT code, 4 runs (244 atoms): 67 to 198 s each on 32 vCPUs (AMD EPYC).", "HSE06 search for a lower electronic state in our DFT code (109 atoms): 456 s on 32 vCPUs (AMD EPYC).", "screened hybrid single point with a search for a lower electronic state in our DFT code (109 atoms): 87 s on one H100.", "r²SCAN+rVV10 spin–orbit single point with a search for a lower electronic state in our DFT code (109 atoms): 34 s on one H100.", "r²SCAN+rVV10 relaxation in our DFT code (244 atoms): 29 s on one H100."]}